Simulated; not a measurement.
{"molecule": "Ge(SiH3)2", "what": "The cross section and rate for the ionisation of bis(silyl)germanium by electrons, with its polarisability, in the gas", "formula": "H6GeSi2", "ligands": {"SiH3": "silyl"}, "about": "Each species is calculated as one molecule in vacuum, in its lowest form found. Molecules are chosen to fill series, and some have never been made.", "series": ["The ions of M(SiH3)2, in the gas", "The ions of Ge(SiH3)X, in the gas", "The ions of GeX2, in the gas", "The ions of GeH₂₋ₙ(SiH3)ₙ, in the gas", "The ions of GeMe₂₋ₙ(SiH3)ₙ, in the gas", "The ions of Ge(SiH3)ₙ, in the gas"], "method": {"structure": "The lowest form found of the neutral, a singlet, from starts that the learned potential OrbMol-v2 proposed. It was relaxed in ωB97X-D3(BJ), in PySCF.", "cross_section": "The binary-encounter-Bethe (BEB) model of Kim and Rudd (Phys. Rev. A 50, 3954), a formula with no fitted constant, on the binding and kinetic energies of Hartree–Fock orbitals from PySCF 2.15.1. Those are in def2-TZVP. The level with the largest share (95%) of the orbital that ωB97X-D3(BJ)'s ion lacks is moved to ωB97M-V's vertical ionisation energy, as is any that lies above that, and the others keep Hartree–Fock's energies, which are often too deep. The rates depend strongly on those levels, so they're rougher than the peak. It's the total over all the ions that a collision gives, but leaves out excitation followed by autoionisation. Orbitals of like energies are listed together. Atoms beyond Ne have that basis uncontracted, and SBKJC core potentials, after Huo and Kim (Chem. Phys. Lett. 319, 576). Ionisation from those cores is left out.", "on_G₀W₀'s_levels": "The same sum, on ωB97X-D3(BJ)'s orbitals in that basis, with their binding energies from PySCF's G₀W₀ (density-fitted, by analytic continuation), and with no level moved. Each estimates a band of the photoelectron spectrum, without spin–orbit coupling, though beyond about 20 eV a real band often breaks up into satellites. Levels that DFT puts deeper than 40 eV only keep DFT's energies, and are marked so. A level's make-up is Löwdin's, in the free atoms' orbitals.", "dipole_and_polarisability": "ωB97M-V without its VV10 term, in PySCF, with all electrons in x2c-TZVPPall and diffuse functions. The polarisability is the electronic part alone, from the dipole in small static fields."}, "checks_against_measurements": ["On 13 measured peak cross sections of main-group molecules (etchants, CO2 and halides of Si, Ga, Ge and Sn), BEB on Hartree–Fock's levels is off by a mean of 1.54 Å² (20.6%), and it misses the limits that were set beforehand (20% in values, 50% in their differences, and 85% of those with the right sign). Its mean signed error is -9.8%, and its largest is 3.71 Å². Its differences between related molecules are 38% off, and 10 of the 11 that are clearly not zero have the right sign. On those 13, BEB on G₀W₀'s levels is off by 22.7%, and misses the limits too. On 7 more (alcohols, oxides of nitrogen and C2H2), which are too few to judge, the two are off by 12.5% and 20.6%, or 16.1% and 19.5% with a rough value for SiMe4.", "The rates, and the cross sections away from the peak, aren't checked.", "On 240 measured photoelectron bands up to 20 eV, of 50 small closed-shell molecules with no metal (matched in order), G₀W₀ is off by a mean of 0.24 eV (1.6%) and at most 1.0 eV, which passes the limit of 3% that was set beforehand. On 58 measured first bands of closed shells, many with heavy atoms, G₀W₀ is off by a mean of 0.15 eV (1.3%) and at most 0.5 eV, which passes the limit of 3% that was set beforehand. Radicals' aren't checked.", "On 16 measured polarisabilities (of hydrides, halides, three metallocenes and OsO4), ωB97M-V is off by a mean of 0.31 Å³ (3.6%), which passes the limit of 6% that was set beforehand, as do its trends. It had no case like this one, so this counts as unchecked."], "vertical_ionisation_energy_eV": {"ωB97M-V": 8.55, "PBE0-D3(BJ)": 8.49, "r²SCAN-D4": 8.48, "B2GP-PLYP-D3(BJ)": 8.53, "CCSD(T)": 8.67}, "Hartree–Fock_orbitals_[binding_eV,kinetic_eV,electrons]": [[8.6, 11.8, 2, "moved to the ionisation energy"], [9.6, 13.1, 2], [12.9, 15.0, 4], [13.5, 13.6, 4], [16.4, 10.3, 2], [19.1, 9.1, 2], [20.9, 6.7, 2]], "BEB_cross_section_Å²": {"10 eV": 0.561, "12 eV": 1.63, "15 eV": 3.64, "20 eV": 6.99, "30 eV": 11.1, "50 eV": 13.2, "70 eV": 13.0, "100 eV": 11.8, "200 eV": 8.5, "500 eV": 4.62, "1000 eV": 2.71}, "its_peak": {"eV": 54, "Å²": 13.3}, "BEB_rate_coefficient_for_Maxwellian_electrons_m³_per_s": {"kT = 2 eV": {"value": 8e-16, "with_the_methods'_highest_and_lowest_ionisation_energies": [7.6e-16, 8.3e-16]}, "kT = 3 eV": {"value": 5.1e-15, "with_the_methods'_highest_and_lowest_ionisation_energies": [5e-15, 5.2e-15]}, "kT = 5 eV": {"value": 2.7e-14, "with_the_methods'_highest_and_lowest_ionisation_energies": [2.7e-14, 2.8e-14]}, "kT = 10 eV": {"value": 1.2e-13, "with_the_methods'_highest_and_lowest_ionisation_energies": [1.2e-13, 1.2e-13]}}, "on_G₀W₀'s_levels": {"G₀W₀_levels_[binding_eV,kinetic_eV,electrons,make-up]": [[8.7, 12.2, 2, "56% Ge 4p"], [9.4, 13.2, 2, "41% Ge 4p, 40% Si 3p"], [12.3, 15.0, 4, "60% H 1s, 36% Si 3p"], [12.8, 13.4, 4, "53% H 1s, 42% Si 3p"], [15.3, 10.3, 2, "43% Ge 4s, 24% Si 3p"], [17.4, 9.1, 2, "49% Si 3s, 42% H 1s"], [18.7, 6.6, 2, "41% Si 3s, 24% Ge 4s"]], "BEB_cross_section_Å²": {"10 eV": 0.528, "12 eV": 1.59, "15 eV": 3.99, "20 eV": 7.75, "30 eV": 12.1, "50 eV": 14.2, "70 eV": 13.9, "100 eV": 12.6, "200 eV": 9.0, "500 eV": 4.87, "1000 eV": 2.86}, "its_peak": {"eV": 53, "Å²": 14.3}, "BEB_rate_coefficient_for_Maxwellian_electrons_m³_per_s": {"kT = 2 eV": 8.2e-16, "kT = 3 eV": 5.5e-15, "kT = 5 eV": 3e-14, "kT = 10 eV": 1.3e-13}, "agreement": "Its first level, at 8.70 eV, is 2% above ωB97M-V's vertical ionisation energy. Its peak is 8% above that on Hartree–Fock's levels, and its rate at kT = 3 eV is 6% above theirs."}, "in_ωB97M-V": {"dipole_moment_D": 0.61, "mean_polarisability_Å³": 15.0}, "atoms_in_ωB97X-D3(BJ)_Å": "Ge 0.000 0.000 0.000; Si -1.633 1.448 1.026; H -1.559 2.669 0.171; H -1.324 1.846 2.424; H -3.030 0.939 0.984; Si -1.751 -0.613 -1.541; H -2.711 0.478 -1.857; H -1.277 -1.202 -2.821; H -2.485 -1.672 -0.789", "run_times": ["ωB97X-D3(BJ) relaxations of a neutral species, with its vibrations, and its single points in four functionals and with spin–orbit coupling, and its ions at that structure, its Hartree–Fock orbitals and its dipole in small fields, in PySCF (9 atoms): 310 s on 4 vCPUs (AMD EPYC).", "ωB97X-D3(BJ) single points of a neutral and its cation, with the neutral's Hartree–Fock orbitals and G0W0 levels, in PySCF (9 atoms): 36 s on 4 vCPUs (Intel Xeon)."]}